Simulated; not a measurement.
{"series": "ZrO2 with 2 Al on cation sites and 1 anion vacancy, in a cell of 32 formula units, stress-free", "what_changes": "the dopants' arrangement", "about": "These values are gathered from the members' own records, and the series may have further members that aren't given here. A pair of members is compared in the methods that have both. The methods disagree on it if two put it in opposite orders, each by more than any stated margin, and it's otherwise too close to tell if one is within that margin. Signs are counted likewise. A percentage is null where the mean size is within the margin. Agreement between methods doesn't show that they're right.", "quantities": [{"quantity": "the monoclinic (P2₁/c) phase's energy over the polar phase's, in meV per formula unit", "methods_and_checks": ["DFT, from structures that the learned potential PET-MAD proposed. Each semilocal functional has its own relaxations, and any other method is a single point on those of r²SCAN+rVV10. The nearest checks against measurements follow, for r²SCAN+rVV10. The tetragonal phase's energy over the monoclinic's at 0 K, against the heats of that change in hot HfO2 and ZrO2: 28% too high on 2 values (mark 30%); the change is 98% off. This missed our marks. Whether the dopants with which one lab found a high remanent polarisation (Y, La, Sr, Ba, Nd, Sm and Er) favour polar over monoclinic HfO2, at 6.25%, more than those with a low one (Al, Ga, In, Mg, Co and Ni): 42 of 42 pairs go the right way. This met our marks. The order within either group wasn't tested. Which way HfO2's phases move with more Y, Sr, Ba, Mg or Ce, against experiment: 5 of 6 go the right way. This met our marks. The wrong one is Mg's."], "members": [{"member": "in quasi-random arrangement 1", "r²SCAN+rVV10": -27.0, "r²SCAN": -43.3, "PBEsol": -45.3, "LDA": -30.7, "HSE06": -58.2}, {"member": "in quasi-random arrangement 2", "r²SCAN+rVV10": -32.2, "r²SCAN": -45.1, "PBEsol": -49.2, "LDA": -38.4, "HSE06": -56.0}, {"member": "in quasi-random arrangement 3", "r²SCAN+rVV10": -32.5, "r²SCAN": -46.4, "PBEsol": -49.5, "LDA": -37.1, "HSE06": -58.7}, {"member": "filling adjacent cation planes in turn, normal to the polar phase's b axis", "r²SCAN+rVV10": -31.9, "r²SCAN": -46.0, "PBEsol": -48.3, "LDA": -36.3, "HSE06": -58.3}, {"member": "filling adjacent cation planes in turn, normal to the polar phase's c axis", "r²SCAN+rVV10": -24.3, "r²SCAN": -40.0, "PBEsol": -42.6, "LDA": -29.2, "HSE06": -53.9}], "agreement": {"margin": 2.0, "all methods": {"on_each_member's_sign": {"agree": 5, "disagree": 0}, "on_each_pair's_order": {"agree": 3, "disagree": 2, "too_close_to_tell": 5}}, "r²SCAN against r²SCAN+rVV10": {"on_each_member's_sign": {"agree": 5, "disagree": 0}, "on_each_pair's_order": {"agree": 6, "disagree": 0, "too_close_to_tell": 4}, "mean_difference": -14.6, "mean_absolute_difference_as_percent_of_the_mean_size": 49.3, "mean_absolute_difference_in_changes_between_members_as_percent_of_their_mean_size": 39.8}, "PBEsol against r²SCAN+rVV10": {"on_each_member's_sign": {"agree": 5, "disagree": 0}, "on_each_pair's_order": {"agree": 7, "disagree": 0, "too_close_to_tell": 3}, "mean_difference": -17.4, "mean_absolute_difference_as_percent_of_the_mean_size": 58.8, "mean_absolute_difference_in_changes_between_members_as_percent_of_their_mean_size": 23.6}, "LDA against r²SCAN+rVV10": {"on_each_member's_sign": {"agree": 5, "disagree": 0}, "on_each_pair's_order": {"agree": 6, "disagree": 0, "too_close_to_tell": 4}, "mean_difference": -4.76, "mean_absolute_difference_as_percent_of_the_mean_size": 16.1, "mean_absolute_difference_in_changes_between_members_as_percent_of_their_mean_size": 25.5}, "HSE06 against r²SCAN+rVV10": {"on_each_member's_sign": {"agree": 5, "disagree": 0}, "on_each_pair's_order": {"agree": 4, "disagree": 1, "too_close_to_tell": 5}, "mean_difference": -27.4, "mean_absolute_difference_as_percent_of_the_mean_size": 92.8, "mean_absolute_difference_in_changes_between_members_as_percent_of_their_mean_size": 84.3}}}, {"quantity": "the tetragonal (P4₂/nmc) phase's energy over the polar phase's, in meV per formula unit", "methods_and_checks": ["DFT, from structures that the learned potential PET-MAD proposed. Each semilocal functional has its own relaxations, and any other method is a single point on those of r²SCAN+rVV10. The nearest checks against measurements follow, for r²SCAN+rVV10. The tetragonal phase's energy over the monoclinic's at 0 K, against the heats of that change in hot HfO2 and ZrO2: 28% too high on 2 values (mark 30%); the change is 98% off. This missed our marks. Whether the dopants with which one lab found a high remanent polarisation (Y, La, Sr, Ba, Nd, Sm and Er) favour polar over monoclinic HfO2, at 6.25%, more than those with a low one (Al, Ga, In, Mg, Co and Ni): 42 of 42 pairs go the right way. This met our marks. The order within either group wasn't tested. Which way HfO2's phases move with more Y, Sr, Ba, Mg or Ce, against experiment: 5 of 6 go the right way. This met our marks. The wrong one is Mg's."], "members": [{"member": "in quasi-random arrangement 1", "r²SCAN+rVV10": -1.9, "r²SCAN": 1.7, "PBEsol": 0.0, "LDA": -14.0, "HSE06": 3.8}, {"member": "in quasi-random arrangement 2", "note": "Its own record lists a doubt. Of the Hf and Zr that could have eight bonds in the tetragonal cell, fewer keep them in r²SCAN (50%), PBEsol (50%) and LDA (61%) than in r²SCAN+rVV10 (95%). So that cell has distorted there, and part of the difference between the functionals is one of structure.", "r²SCAN+rVV10": 0.6, "PBEsol": -7.9, "LDA": -15.1, "HSE06": 1.7}, {"member": "in quasi-random arrangement 3", "r²SCAN+rVV10": -10.0, "r²SCAN": -5.9, "PBEsol": -5.8, "LDA": -20.8, "HSE06": -3.3}, {"member": "filling adjacent cation planes in turn, normal to the polar phase's b axis", "r²SCAN+rVV10": -24.6, "r²SCAN": -14.9, "PBEsol": -21.5, "LDA": -44.9, "HSE06": -11.8}, {"member": "filling adjacent cation planes in turn, normal to the polar phase's c axis", "r²SCAN+rVV10": 3.7, "r²SCAN": 8.3, "PBEsol": 5.7, "LDA": -8.9, "HSE06": 11.5}]}, {"quantity": "the polar phase's gap, in eV", "methods_and_checks": ["DFT, from structures that the learned potential PET-MAD proposed. Each semilocal functional has its own relaxations, and any other method is a single point on those of r²SCAN+rVV10. The gap counts a defect's level. The nearest checks against measurements follow. The HSE06 gap, against a film of Hf0.5Zr0.5O2: 6% too high on 1 value (mark 10%). This met our marks."], "members": [{"member": "in quasi-random arrangement 1", "r²SCAN+rVV10": 4.04, "r²SCAN": 4.06, "PBEsol": 3.59, "LDA": 3.6, "HSE06": 5.16}, {"member": "in quasi-random arrangement 2", "r²SCAN+rVV10": 4.2, "r²SCAN": 4.26, "PBEsol": 3.71, "LDA": 3.68, "HSE06": 5.34}, {"member": "in quasi-random arrangement 3", "r²SCAN+rVV10": 4.07, "r²SCAN": 4.12, "PBEsol": 3.63, "LDA": 3.62, "HSE06": 5.2}, {"member": "filling adjacent cation planes in turn, normal to the polar phase's b axis", "r²SCAN+rVV10": 4.1, "r²SCAN": 4.18, "PBEsol": 3.68, "LDA": 3.64, "HSE06": 5.26}, {"member": "filling adjacent cation planes in turn, normal to the polar phase's c axis", "r²SCAN+rVV10": 4.34, "r²SCAN": 4.36, "PBEsol": 3.84, "LDA": 3.85, "HSE06": 5.48}], "agreement": {"margin": 0.03, "all methods": {"on_each_member's_sign": {"agree": 5, "disagree": 0}, "on_each_pair's_order": {"agree": 7, "disagree": 0, "too_close_to_tell": 3}}, "r²SCAN against r²SCAN+rVV10": {"on_each_member's_sign": {"agree": 5, "disagree": 0}, "on_each_pair's_order": {"agree": 8, "disagree": 0, "too_close_to_tell": 2}, "mean_difference": 0.046, "mean_absolute_difference_as_percent_of_the_mean_size": 1.1, "mean_absolute_difference_in_changes_between_members_as_percent_of_their_mean_size": 21.9}, "PBEsol against r²SCAN+rVV10": {"on_each_member's_sign": {"agree": 5, "disagree": 0}, "on_each_pair's_order": {"agree": 7, "disagree": 0, "too_close_to_tell": 3}, "mean_difference": -0.46, "mean_absolute_difference_as_percent_of_the_mean_size": 11.1, "mean_absolute_difference_in_changes_between_members_as_percent_of_their_mean_size": 28.8}, "LDA against r²SCAN+rVV10": {"on_each_member's_sign": {"agree": 5, "disagree": 0}, "on_each_pair's_order": {"agree": 8, "disagree": 0, "too_close_to_tell": 2}, "mean_difference": -0.472, "mean_absolute_difference_as_percent_of_the_mean_size": 11.4, "mean_absolute_difference_in_changes_between_members_as_percent_of_their_mean_size": 27.4}, "HSE06 against r²SCAN+rVV10": {"on_each_member's_sign": {"agree": 5, "disagree": 0}, "on_each_pair's_order": {"agree": 8, "disagree": 0, "too_close_to_tell": 2}, "mean_difference": 1.14, "mean_absolute_difference_as_percent_of_the_mean_size": 27.4, "mean_absolute_difference_in_changes_between_members_as_percent_of_their_mean_size": 12.3}}}, {"quantity": "the barrier to uniform reversal by the tetragonal structure, in meV per formula unit", "methods_and_checks": ["DFT, from structures that the learned potential PET-MAD proposed. Each semilocal functional has its own relaxations, and any other method is a single point on those of r²SCAN+rVV10. A barrier is its top over the starting state, so it leaves out the larger climb from any lower structure on the way. Barriers have no measured values. The nearest checks against measurements follow, for r²SCAN+rVV10. The steepest slope of a uniform reversal's energy against its polarisation, on the route where it's least, against the coercive fields along c of (111) HfO2 films with Ce, Y or Zr: 7.7 times as large on 5 values (mark 50%). This missed our marks. Films switch by nuclei and moving walls."], "members": [{"member": "in quasi-random arrangement 1", "note": "No value, as the reversed state relaxed to a structure nearer to the tetragonal phase."}, {"member": "in quasi-random arrangement 2", "note": "Its own record lists a doubt. In r²SCAN the band by the tetragonal structure settled on another way than in r²SCAN+rVV10, so its top (22.7 meV per formula unit) isn't counted as this route's barrier. In PBEsol the band by the tetragonal structure doubles back, so its top (22.5 meV per formula unit) isn't counted as this route's barrier. In LDA the band by the tetragonal structure doubles back, so its top (19.3 meV per formula unit) isn't counted as this route's barrier.", "HSE06": 23.6}, {"member": "in quasi-random arrangement 3", "note": "No value, as the reversed state relaxed to a structure nearer to the tetragonal phase."}, {"member": "filling adjacent cation planes in turn, normal to the polar phase's b axis", "note": "Its own record lists a doubt. In r²SCAN+rVV10 the band by the tetragonal structure passes through a structure 18 meV per formula unit below both polar states. The barrier that is given counts from the start, and the climb out of that structure is larger.", "r²SCAN+rVV10": 9.0, "r²SCAN": 9.2, "PBEsol": 10.7, "LDA": 7.8, "HSE06": 10.0}, {"member": "filling adjacent cation planes in turn, normal to the polar phase's c axis", "note": "No value, as the reversed state relaxed to a structure nearer to the tetragonal phase."}]}, {"quantity": "the barrier to uniform reversal across the cation planes, in meV per formula unit", "methods_and_checks": ["DFT, from structures that the learned potential PET-MAD proposed. Each semilocal functional has its own relaxations, and any other method is a single point on those of r²SCAN+rVV10. A barrier is its top over the starting state, so it leaves out the larger climb from any lower structure on the way. Barriers have no measured values. The nearest checks against measurements follow, for r²SCAN+rVV10. The steepest slope of a uniform reversal's energy against its polarisation, on the route where it's least, against the coercive fields along c of (111) HfO2 films with Ce, Y or Zr: 7.7 times as large on 5 values (mark 50%). This missed our marks. Films switch by nuclei and moving walls."], "members": [{"member": "in quasi-random arrangement 1", "r²SCAN+rVV10": 126.6, "r²SCAN": 139.7, "PBEsol": 126.5, "LDA": 122.1, "HSE06": 158.0}, {"member": "in quasi-random arrangement 2", "r²SCAN+rVV10": 134.6, "r²SCAN": 153.3, "PBEsol": 136.6, "LDA": 126.4, "HSE06": 175.4}, {"member": "in quasi-random arrangement 3", "r²SCAN+rVV10": 120.3, "r²SCAN": 134.7, "PBEsol": 123.7, "LDA": 117.8, "HSE06": 154.6}, {"member": "filling adjacent cation planes in turn, normal to the polar phase's b axis", "r²SCAN+rVV10": 143.8, "r²SCAN": 155.6, "PBEsol": 145.5, "LDA": 143.6, "HSE06": 174.1}, {"member": "filling adjacent cation planes in turn, normal to the polar phase's c axis", "r²SCAN+rVV10": 104.0, "r²SCAN": 116.6, "PBEsol": 108.3, "LDA": 104.1, "HSE06": 135.1}], "agreement": {"margin": 2.0, "all methods": {"on_each_member's_sign": {"agree": 5, "disagree": 0}, "on_each_pair's_order": {"agree": 9, "disagree": 0, "too_close_to_tell": 1}}, "r²SCAN against r²SCAN+rVV10": {"on_each_member's_sign": {"agree": 5, "disagree": 0}, "on_each_pair's_order": {"agree": 10, "disagree": 0}, "mean_difference": 14.1, "mean_absolute_difference_as_percent_of_the_mean_size": 11.2, "mean_absolute_difference_in_changes_between_members_as_percent_of_their_mean_size": 16.6}, "PBEsol against r²SCAN+rVV10": {"on_each_member's_sign": {"agree": 5, "disagree": 0}, "on_each_pair's_order": {"agree": 10, "disagree": 0}, "mean_difference": 2.26, "mean_absolute_difference_as_percent_of_the_mean_size": 1.8, "mean_absolute_difference_in_changes_between_members_as_percent_of_their_mean_size": 11.2}, "LDA against r²SCAN+rVV10": {"on_each_member's_sign": {"agree": 5, "disagree": 0}, "on_each_pair's_order": {"agree": 10, "disagree": 0}, "mean_difference": -3.06, "mean_absolute_difference_as_percent_of_the_mean_size": 2.5, "mean_absolute_difference_in_changes_between_members_as_percent_of_their_mean_size": 22.3}, "HSE06 against r²SCAN+rVV10": {"on_each_member's_sign": {"agree": 5, "disagree": 0}, "on_each_pair's_order": {"agree": 9, "disagree": 0, "too_close_to_tell": 1}, "mean_difference": 33.6, "mean_absolute_difference_as_percent_of_the_mean_size": 26.7, "mean_absolute_difference_in_changes_between_members_as_percent_of_their_mean_size": 25.8}}}, {"quantity": "the barrier on the lowest free path found, in meV per formula unit", "methods_and_checks": ["DFT, from structures that the learned potential PET-MAD proposed. Each semilocal functional has its own relaxations, and any other method is a single point on those of r²SCAN+rVV10. A barrier is its top over the starting state, so it leaves out the larger climb from any lower structure on the way. On a free path the rows of atoms needn't reverse in step, so its barrier depends on the cell's size. The main method is r²SCAN+rVV10. The other methods have only the saddle that is highest in the main one. Barriers have no measured values. The nearest checks against measurements follow, for r²SCAN+rVV10. The steepest slope of a uniform reversal's energy against its polarisation, on the route where it's least, against the coercive fields along c of (111) HfO2 films with Ce, Y or Zr: 7.7 times as large on 5 values (mark 50%). This missed our marks. Films switch by nuclei and moving walls."], "members": [{"member": "in quasi-random arrangement 1", "note": "Not every route had a reversed state to search towards.", "r²SCAN+rVV10": 23.9, "r²SCAN": 22.1, "PBEsol": 24.4, "LDA": 26.4, "HSE06": 22.1}, {"member": "in quasi-random arrangement 2", "r²SCAN+rVV10": 12.5, "r²SCAN": 12.4, "PBEsol": 12.9, "LDA": 10.0, "HSE06": 12.4}, {"member": "in quasi-random arrangement 3", "note": "Not every route had a reversed state to search towards.", "r²SCAN+rVV10": 13.7, "r²SCAN": 12.1, "PBEsol": 16.6, "LDA": 18.0, "HSE06": 12.1}, {"member": "filling adjacent cation planes in turn, normal to the polar phase's b axis", "note": "Not every route had a reversed state to search towards.", "r²SCAN": 6.8, "PBEsol": 7.5, "LDA": 4.6, "HSE06": 7.2}, {"member": "filling adjacent cation planes in turn, normal to the polar phase's c axis", "note": "Not every route had a reversed state to search towards.", "r²SCAN+rVV10": 28.1, "r²SCAN": 25.2, "PBEsol": 30.1, "LDA": 29.4, "HSE06": 26.7}]}, {"quantity": "the polarisation that reverses by the tetragonal structure, in μC/cm²", "methods_and_checks": ["DFT, from structures that the learned potential PET-MAD proposed. Each semilocal functional has its own relaxations, and any other method is a single point on those of r²SCAN+rVV10. The nearest checks against measurements follow, for r²SCAN+rVV10. The polarisation by the tetragonal route, against spontaneous ones inferred from Y-doped HfO2 films: 12% off on 3 values (mark 20%). This met our marks. That polarisation, against √3 times the remanent one of (111) HfO2 films with Ce, Y or Zr: 2.1 times as large on 5 values (mark 20%); the changes are 46% off; 2 of 2 go the right way. This missed our marks. A remanent value counts only the part of a film that is polar and switches."], "members": [{"member": "in quasi-random arrangement 1", "note": "No value, as the reversed state relaxed to a structure nearer to the tetragonal phase."}, {"member": "in quasi-random arrangement 2", "r²SCAN+rVV10": 44.2, "r²SCAN": 41.3, "PBEsol": 45.2, "LDA": 48.0}, {"member": "in quasi-random arrangement 3", "note": "No value, as the reversed state relaxed to a structure nearer to the tetragonal phase."}, {"member": "filling adjacent cation planes in turn, normal to the polar phase's b axis", "r²SCAN+rVV10": 37.0, "r²SCAN": 35.3, "PBEsol": 39.5, "LDA": 40.9}, {"member": "filling adjacent cation planes in turn, normal to the polar phase's c axis", "note": "No value, as the reversed state relaxed to a structure nearer to the tetragonal phase."}], "agreement": {"margin": 0.3, "all methods": {"on_each_member's_sign": {"agree": 2, "disagree": 0}, "on_each_pair's_order": {"agree": 1, "disagree": 0}}, "r²SCAN against r²SCAN+rVV10": {"on_each_member's_sign": {"agree": 2, "disagree": 0}, "on_each_pair's_order": {"agree": 1, "disagree": 0}, "mean_difference": -2.3, "mean_absolute_difference_as_percent_of_the_mean_size": 5.7, "mean_absolute_difference_in_changes_between_members_as_percent_of_their_mean_size": 16.7}, "PBEsol against r²SCAN+rVV10": {"on_each_member's_sign": {"agree": 2, "disagree": 0}, "on_each_pair's_order": {"agree": 1, "disagree": 0}, "mean_difference": 1.75, "mean_absolute_difference_as_percent_of_the_mean_size": 4.3, "mean_absolute_difference_in_changes_between_members_as_percent_of_their_mean_size": 20.8}, "LDA against r²SCAN+rVV10": {"on_each_member's_sign": {"agree": 2, "disagree": 0}, "on_each_pair's_order": {"agree": 1, "disagree": 0}, "mean_difference": 3.85, "mean_absolute_difference_as_percent_of_the_mean_size": 9.5, "mean_absolute_difference_in_changes_between_members_as_percent_of_their_mean_size": 1.4}}}, {"quantity": "the polarisation that reverses across the cation planes, in μC/cm²", "methods_and_checks": ["DFT, from structures that the learned potential PET-MAD proposed. Each semilocal functional has its own relaxations, and any other method is a single point on those of r²SCAN+rVV10. The nearest checks against measurements follow, for r²SCAN+rVV10. The polarisation by the tetragonal route, against spontaneous ones inferred from Y-doped HfO2 films: 12% off on 3 values (mark 20%). This met our marks. That polarisation, against √3 times the remanent one of (111) HfO2 films with Ce, Y or Zr: 2.1 times as large on 5 values (mark 20%); the changes are 46% off; 2 of 2 go the right way. This missed our marks. A remanent value counts only the part of a film that is polar and switches."], "members": [{"member": "in quasi-random arrangement 1", "r²SCAN+rVV10": 73.8, "r²SCAN": 75.2, "PBEsol": 72.2, "LDA": 72.3}, {"member": "in quasi-random arrangement 2", "r²SCAN+rVV10": 75.2, "r²SCAN": 77.0, "PBEsol": 74.8, "LDA": 74.4}, {"member": "in quasi-random arrangement 3", "r²SCAN+rVV10": 74.3, "r²SCAN": 76.1, "PBEsol": 73.0, "LDA": 72.6}, {"member": "filling adjacent cation planes in turn, normal to the polar phase's b axis", "r²SCAN+rVV10": 75.1, "r²SCAN": 76.7, "PBEsol": 74.2, "LDA": 73.9}, {"member": "filling adjacent cation planes in turn, normal to the polar phase's c axis", "r²SCAN+rVV10": 69.9, "r²SCAN": 71.5, "PBEsol": 69.1, "LDA": 68.9}], "agreement": {"margin": 0.3, "all methods": {"on_each_member's_sign": {"agree": 5, "disagree": 0}, "on_each_pair's_order": {"agree": 8, "disagree": 0, "too_close_to_tell": 2}}, "r²SCAN against r²SCAN+rVV10": {"on_each_member's_sign": {"agree": 5, "disagree": 0}, "on_each_pair's_order": {"agree": 9, "disagree": 0, "too_close_to_tell": 1}, "mean_difference": 1.64, "mean_absolute_difference_as_percent_of_the_mean_size": 2.2, "mean_absolute_difference_in_changes_between_members_as_percent_of_their_mean_size": 8.4}, "PBEsol against r²SCAN+rVV10": {"on_each_member's_sign": {"agree": 5, "disagree": 0}, "on_each_pair's_order": {"agree": 9, "disagree": 0, "too_close_to_tell": 1}, "mean_difference": -1.0, "mean_absolute_difference_as_percent_of_the_mean_size": 1.4, "mean_absolute_difference_in_changes_between_members_as_percent_of_their_mean_size": 24.4}, "LDA against r²SCAN+rVV10": {"on_each_member's_sign": {"agree": 5, "disagree": 0}, "on_each_pair's_order": {"agree": 8, "disagree": 0, "too_close_to_tell": 2}, "mean_difference": -1.24, "mean_absolute_difference_as_percent_of_the_mean_size": 1.7, "mean_absolute_difference_in_changes_between_members_as_percent_of_their_mean_size": 19.3}}}]}